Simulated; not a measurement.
{"film": "amorphous In–Ga–Zn oxide (In:Ga:Zn = 3:1:1)", "defect": "an oxygen vacancy", "series": "Oxygen vacancies in amorphous In–Ga–Zn oxide (In:Ga:Zn = 3:1:1), from site to site", "method": "Plane-wave PAW DFT in our DFT code, at the one k-point (¼, ¼, ¼) and at the film's own fixed lattice. r²SCAN found the structures, with the middle of a smooth cutoff at 330 eV in the searches and then at 540 eV. HSE06, DD-PBE0 and HISS are single points at those structures, at 510 eV. DD-PBE0 has 1/ε∞ = 0.26 of exact exchange, by the film's calculated ε∞, and HISS is a double range-separated hybrid. An even number of electrons was relaxed without spin, and then tested for a lower magnetic state in r²SCAN, but in the hybrids only at saddles with a narrow gap. \"HSE06, relaxed\" is no single point, but has each structure converged again in HSE06. At each charge DFT relaxed starting structures about the site, and for a full shell that stayed there a learned potential proposed more. The lowest form at the site was taken, which needn't be the lowest in the cell. Where hops were searched, it then settled, step by step, into any lower minimum that it reaches with its electrons kept, either over less than 0.2 eV or, if that minimum is no hop away, by a way no higher than its lowest hop. Values are for the settled form unless they say otherwise. A vacancy lies at that O site of the perfect film which is left over when all O are matched to those by the least movement, so it can move while trapped electrons stay on some of the same metals. An ionised one often settles at another site, and its main level then includes that move. Annealing, which wasn't done, would let an ionised one find lower sites and the glass close up further about it, and so raise its levels. A formation energy has the Fermi level at the conduction edge, counts O from ½O₂ and H from ½H₂ at rest, and has Kumagai and Oba's correction for a charge's images. A level (q/q′) is the Fermi level at which those charges tie. Levels are counted from the same method's conduction edge in the perfect cell, with its atoms at rest, so a negative one is in the gap and a positive one in the band. That edge is at Γ, from a 2×2×2 mesh. Electrons that spread over more than a quarter of the atoms are the band's, and give no value. Atoms' shares and charges, lengths and harmonic wavenumbers are r²SCAN's. A free energy adds the ideal gas and three modes for each atom that comes or goes, and no other change in the film's vibrations or edges. To see whether the glass itself had relaxed, each full shell's form was undone, with any missing O put back in the best of up to 25 holes. A form one hop away wasn't, and may include such a gain. It's the end of one of the lowest few hops, and others may end lower. In, Ga and Zn count as bonded to O within 2.65, 2.35 and 2.5 Å, and to H within 2.45, 2.2 and 2.25. A bond to O is broken or made if it passes that by 0.15 Å on both sides. Coordinates are in Å from the O, the vacant site, the H or the middle of two H.", "film's_making": "The film is modelled by 8 cubic, periodic and stoichiometric cells of 168 atoms, with no surface and no hydrogen of their own. A learned potential cooled each from a melt, at 10 K/ps from 1,900 to 700 K, at no pressure. r²SCAN relaxed the cells to zero pressure, though a cube keeps a shear stress of about 1 GPa, and aged them: it put a vacancy (neutral, and +2) or a proton at each O, or a hydride beside each metal atom, relaxed, undid that and relaxed again, and kept any form that was over 0.04 eV lower with no O–O or metal–metal bond. A wider search can still find lower ones. A sputtered or ALD film isn't made so, and its structure may differ.", "known_errors": "At 34 sites r²SCAN's search was repeated with twice the effort and another seed. Of their 60 forms, 49 kept their energy within 0.05 eV. Seven came out lower, by up to 0.4 eV (about 30% of r²SCAN's gap), and four higher, by up to 0.75. Forms in five compositions were relaxed again in cells eight times as large, in r²SCAN at the lower cutoff and with no new search. Some bare vacancies then gave their electrons to the band, and fell by 0.4 to 1.5 eV (30% of r²SCAN's gap or more), so the small cell can hold forms that a film wouldn't. They were all three neutral ones whose filled level lay within 0.3 eV of the conduction edge, three of 13 from there to 0.7, and seven of nine at +1 within 0.6, but none of 13 deeper forms. With electrons kept at the defect, 39 levels moved by 0.05 eV (root mean square; 4% of that gap), and 81 formation energies by 0.06, but 20 others, in which more than five atoms move over 0.5 Å, by 0.18 (15%). At the same structures, 16 r²SCAN levels differed in VASP by 0.04 eV, and 40 formation energies by 0.07 (root mean squares; 3 and 5% of the gap). From each method's conduction edge, 29 levels lay on average 0.57 eV higher in r²SCAN than in the RPA with G₀W₀'s edge, and 0.40 higher in HSE06 (19 and 14% of G₀W₀'s gap). DD-PBE0's and HISS's differed from the RPA's by 2 and 5% of it (root mean squares), though their gaps are 17% wider. Where the ionised vacancy barely stays at its site, how far it settles depends on the search. ", "lab_check": "We found no measured thermodynamic level or formation energy of this defect in an amorphous film, so those and their trends with composition are unchecked. In crystalline ZnO, each method makes the vacancy deep, with no stable +1 charge, as is observed. Its filled level's depth there was 32% (1.0 eV) less than its absorption peak's energy in HSE06, which misses our bar of 0.8 eV, and 9 to 11% less in DD-PBE0 and HISS. With no bar set, 53 neutral vacancies' filled levels in amorphous InGaZnO₄ were compared with the mean optical depths of states in two sorts of transistor, which were put down to vacancies only by comparison with DFT. On average HSE06's were 17 and 31% too shallow, DD-PBE0's 36 and 13% too deep, and HISS's within 15%. HSE06's gap of amorphous InGaZnO₄ is 21% under measured ones, and DD-PBE0's and HISS's are 8 to 9% over.", "cell": {"atoms": "In42 Ga14 Zn14 O98", "side_Å": 12.91, "film's_density_g/cm³": 6.27}, "site": "cell 2, site 72 (In2Zn), an O that was chosen at random, apart from its cell's others", "that_O_in_the_perfect_film": {"its_metals_(and_how_many_O_each_has)": "Zn at 1.97 Å (5 O), In at 2.14 Å (6 O), In at 2.26 Å (6 O)", "Bader_charge_e": -1.27, "electron's_potential_energy_over_the_mean_at_O_eV": 0.3, "atoms_within_3.5_Å_xyz": "O 0.00 0.00 0.00; Zn 0.51 1.36 -1.33; In 1.55 -0.07 1.48; In -1.97 -0.37 1.04; In -0.89 -1.58 -2.08; O -0.63 0.01 2.69; O -2.48 -0.72 -1.06; O 0.38 -0.16 -2.85; O 3.16 0.16 0.01; O -2.07 2.30 -0.73; O 1.12 2.19 2.09; O 1.86 -2.25 1.37; O 0.77 3.30 -0.46"}, "cell's_gap_eV": {"r²SCAN": 1.07, "HSE06": 2.12, "DD-PBE0": 2.9, "HISS": 3.01, "HSE06, relaxed": 2.19}, "calculated_static_permittivity_in_the_correction": 13.9, "charges": [{"charge": "+2", "starting_structures": "27, of which 10 went to another place or bonding", "has_settled_at_another_O_site": {"its_metals_(and_how_many_O_each_has)": "In at 2.08 Å (5 O), In at 2.20 Å (6 O), In at 2.28 Å (6 O)", "Bader_charge_e": -1.27, "electron's_potential_energy_over_the_mean_at_O_eV": 0.53}, "from_the_chosen_site_Å": 3.22, "film's_change": {"furthest_move": "O by 3.21 Å", "move_over_0.5_Å": "1 O and 1 In", "bonds_broken": "2 In–O and 1 Ga–O", "bonds_made": "1 In–O and 1 Zn–O"}, "atoms_within_3.5_Å_xyz": "O 1.87 -1.24 -1.23; In 2.09 -1.33 0.87; In -0.30 2.62 0.11; O -1.43 -1.23 1.86; In 0.07 -1.39 -2.31; O 0.74 2.03 1.80; O 1.28 2.37 -1.33; O -0.81 -2.74 -1.01; In -2.43 -2.00 0.12; O -1.82 2.31 -1.30; O 3.17 0.59 0.80; O 0.76 -2.89 1.51", "formation_energy_eV": {"r²SCAN": 2.55, "HSE06": 2.57, "DD-PBE0": 3.26, "HISS": 3.45, "HSE06, relaxed": 2.64}, "of_which_the_images'_correction_in_r²SCAN_eV": 0.38, "a_lower_form_one_hop_away": {"hop": "the vacancy moves", "barrier_in_r²SCAN_eV": 0.69, "formation_energy_eV": {"r²SCAN": 2.18, "HSE06": 2.17, "DD-PBE0": 2.87, "HISS": 3.07, "HSE06, relaxed": 2.24}}, "formation_energy_at_the_chosen_site,_before_it_settles_eV": {"r²SCAN": 2.88, "HSE06": 2.76, "DD-PBE0": 3.45, "HISS": 3.51, "HSE06, relaxed": 2.82}}, {"charge": "+1", "starting_structures": "8, of which 8 gave electrons to the conduction band", "no_form": "r²SCAN found none here, and the hybrids weren't tried."}, {"charge": "0", "starting_structures": "73, of which 50 gave electrons to the conduction band and 7 went to another place or bonding", "trapped_electrons": {"of_the_highest_filled_level": "In with 4 O has 18% (and gains 0.56 e), Zn with 4 O has 9% (and gains 0.19 e)", "closest_of_those_metals": "In–Zn at 3.03 Å, against 3.32 in the perfect film"}, "film's_change": {"furthest_move": "O by 1.98 Å", "move_over_0.5_Å": "2 O", "bonds_broken": "2 In–O", "bonds_made": "2 In–O"}, "atoms_within_3.5_Å_xyz": "In 1.49 0.28 1.33; Zn 0.68 1.43 -1.36; O 0.28 -2.15 0.22; O 0.41 -0.22 -2.50; O -2.35 -0.75 -0.82; In -0.77 -1.81 -1.74; In -2.31 -0.45 1.30; O -0.74 0.08 2.64; O -1.92 2.21 -0.58; O 3.20 0.09 -0.01; O 1.28 2.33 2.04; O 0.81 3.30 -0.46; Ga -2.94 0.98 -1.47", "trapped_electrons'_Kohn–Sham_level_eV": {"r²SCAN": 0.15, "HSE06": -0.12, "DD-PBE0": -0.75, "HISS": -0.3, "HSE06, relaxed": -0.54}, "formation_energy_eV": {"r²SCAN": 3.48, "HSE06": 3.2, "DD-PBE0": 3.28, "HISS": 3.72, "HSE06, relaxed": 3.11}}], "level_(+2/0)_from_the_conduction_edge_eV": {"r²SCAN": 0.47, "HSE06": 0.32, "DD-PBE0": 0.01, "HISS": 0.13, "HSE06, relaxed": 0.23}, "that_level_with_the_lower_forms_one_hop_away_eV": {"r²SCAN": 0.65, "HSE06": 0.52, "DD-PBE0": 0.21, "HISS": 0.32, "HSE06, relaxed": 0.43}, "stable_charge_at_the_conduction_edge,_before_any_hop": {"r²SCAN": "+2", "HSE06": "+2", "DD-PBE0": "+2", "HISS": "+2", "HSE06, relaxed": "+2"}, "those_methods_agree_on_it": true, "levels_with_every_charge_at_the_chosen_site_eV": {"(+2/0)": {"r²SCAN": 0.3, "HSE06": 0.22, "DD-PBE0": -0.08, "HISS": 0.1, "HSE06, relaxed": 0.15}}, "notes": ["At charge 0, in r²SCAN, HSE06 and HISS, the highest filled level lies over the conduction edge or within 0.3 eV of it, so in a larger cell the band may take its electrons.", "At charge 0, r²SCAN's search found a way under 0.2 eV high on which it gives electrons to the conduction band.", "At charge 0, the first starts gave no form, so further ones moved metals or an O by 1 to 3 Å, and how fast this one arises is unknown.", "At charge 0, a start in which the vacancy went to another site lay 0.1 eV lower in the search."], "note_on_the_runs": "A run of rough relaxations has up to four, with the time of all and the steps of the longest.", "run_times": ["rough r²SCAN relaxations of a search, in our DFT code, 23 runs (167 to 168 atoms): 81 to 562 s each on 8 vCPUs (AMD EPYC, Intel Xeon).", "relaxations with a learned potential, and not DFT, 2 runs (167 atoms): 5 to 7 s each on one shared H100.", "rough r²SCAN relaxations of a search, in our DFT code, 29 runs (167 to 168 atoms): 105 to 2,862 s each on 4 vCPUs (AMD EPYC, Intel Xeon).", "r²SCAN relaxation and single point, in our DFT code, 3 runs (167 atoms): 226 to 598 s each on 8 vCPUs (AMD EPYC).", "single points in HSE06, DD-PBE0, HISS, with the search for lower states, in our DFT code, 3 runs (167 to 168 atoms): 38 to 60 s each on one H200.", "HSE06 relaxation and single point, in our DFT code, 3 runs (167 to 168 atoms): 24 to 28 s each on one H200.", "single points in HSE06, DD-PBE0, HISS, with the search for lower states, in our DFT code (167 atoms): 48 s on one H100.", "HSE06 relaxation and single point, in our DFT code (167 atoms): 27 s on one H100.", "the molecule O₂ in each method, in our DFT code (2 atoms): 46 s on one H200.", "r²SCAN force constants by finite differences, in our DFT code (168 atoms): 278 s on 8 vCPUs (AMD EPYC).", "r²SCAN relaxation and single point, in our DFT code (168 atoms): 20 s on one H200.", "single points in r²SCAN, HSE06, DD-PBE0, HISS, with the search for lower states, in our DFT code (168 atoms): 138 s on one H200.", "single points in HSE06, with the search for lower states, in our DFT code (168 atoms): 41 s on one H200."]}